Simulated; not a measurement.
{"formula": "Zr3RhPt2Zn3", "space_group": "P-62m", "property": "relaxed structure and formation energy", "method": {"name": "r²SCAN", "program": "our DFT code", "known_error": "On alloys and other crystals with few anions or none in our tests, it missed measured formation enthalpies by 0.05 eV per atom and volumes by 1.5% on average. Its competing phases and elements may have used any of our builds. Put on one zero, their energies agreed within 0.13 meV per atom in nine of ten, but about one magnetic run in fifty ended in another state."}, "notes": ["A learned potential took the relaxation's first steps, and DFT finished it. No distortion of lower symmetry was looked for, except any that an order of spins or orbitals brings, so the crystal may be unstable against one.", "The values with spin–orbit coupling rest on a further run, with no atom moved. All the others leave it out.", "The hull is built from a list of measured and predicted phases of these elements, in the same method. Most of those were relaxed by a learned potential and then loosely by DFT, which in a few left the potential's cell as it was.", "In our tests the cohesive energies of 22 transition metals missed by 0.4 eV per atom on average, and a compound carries its elements' errors in proportion.", "The states at the Fermi level are averaged over about 0.1 eV.", "The formation energy is relative to ω-Zr (lower in r²SCAN than its usual form), fcc Rh, fcc Pt and hcp Zn.", "Our list of phases has no other structure of this formula, so none was compared."], "structure": {"cell": {"a": 7.261, "c": 3.369}, "sites": [["Zr", "3f", 0.3874, 0, 0], ["Rh", "1a", 0, 0, 0], ["Pt", "2d", "1/3", "2/3", 0.5], ["Zn", "3g", 0.7272, 0, 0.5]], "relaxed_in": "r²SCAN", "before_relaxation": {"source": "a calculated one from the Open Quantum Materials Database", "space_group": "P-62m", "cell": {"a": 7.339, "c": 3.356}, "sites": [["Zr", "3f", 0.3859, 0, 0], ["Rh", "1a", 0, 0, 0], ["Pt", "2d", "1/3", "2/3", 0.5], ["Zn", "3g", 0.7257, 0, 0.5]]}}, "values": {"formation_energy_eV_per_atom": -0.821, "energy_above_hull_meV_per_atom": 34, "cohesive_energy_eV_per_atom": 5.07, "band_gap_eV": 0.0, "states_at_fermi_level_per_eV_per_atom": 0.62, "unenhanced_sommerfeld_coefficient_mJ_per_K2_per_mol_of_atoms": 1.46, "density_g_per_cm3": 10.4, "volume_Å3_per_atom": 17.09, "magnetic_order": "none", "formation_energy_with_spin_orbit_eV_per_atom": -0.821, "band_gap_with_spin_orbit_eV": 0.0, "states_at_fermi_level_with_spin_orbit_per_eV_per_atom": 0.6, "dimensions_of_bonding": 3, "is_polar": false, "nearest_neighbours_Å": {"Rh–Zn": 2.6, "Pt–Zn": 2.67, "Zr–Pt": 2.81}, "neighbours": {"Zr": "4 Pt at 2.81 Å, 1 Rh at 2.81 Å, 6 Zn (2 at 2.99 and 4 at 3.02 Å) and 2 Zr at 3.37 Å", "Rh": "6 Zn at 2.60 Å and 3 Zr at 2.81 Å", "Pt": "3 Zn at 2.67 Å and 6 Zr at 2.81 Å", "Zn": "2 Rh at 2.60 Å, 2 Pt at 2.67 Å and 6 Zr (2 at 2.99 and 4 at 3.02 Å)"}, "shortest_distances_of_other_pairs_Å": {"Rh–Rh": 3.37, "Pt–Pt": 3.37, "Zn–Zn": 3.37}, "lowest_mixture_of_other_formulas": [{"formula": "ZrPtZn", "space_group": "Cmcm", "share_of_atoms": 0.667, "formation_energy_eV_per_atom": -0.914, "structure_is_from": "Alexandria"}, {"formula": "ZrRhZn", "space_group": "Cmcm", "share_of_atoms": 0.333, "formation_energy_eV_per_atom": -0.735, "structure_is_from": "Alexandria"}], "energy_above_that_mixture_meV_per_atom": 34}, "repeats": [{"of": "relaxation and ground state", "report": ["VASP relaxed Zr₃RhPt₂Zn₃ again in r²SCAN, from our DFT code's structure but with its own starting spins, with VASP's own PAW files and energies of the elements. Our DFT code's values are in brackets.", "It has space group P-62m, with a = 7.251 Å (7.261 Å), c = 3.384 Å (3.369 Å), and no atom shifted by more than 0.010 Å within the cell.", "Formation energy: −0.822 eV per atom (−0.821).", "Volume: 17.12 Å³ per atom (17.09).", "Gap: 0.00 eV (0.00)."], "run_times": {"this_calculation": ["The learned potential PET-OMat, finite-difference Hessian to precondition DFT's relaxation (9 atoms): 10 s on 4 vCPUs (AMD EPYC)."]}}], "notes_on_the_results": {"notes": ["No lower state came from starting with parallel spins."]}, "run_times": {"relaxation_and_ground_state": ["The learned potential PET-MAD, first guess at the structure, which DFT may not use (9 atoms): 13 s on 4 vCPUs (AMD EPYC).", "Our DFT code, r²SCAN single point, 5 runs (9 atoms): from 9 s (275 k-points, light settings) to 19 s (735 k-points) on 4 vCPUs (AMD EPYC), summing to 81 s.", "Our DFT code, r²SCAN relaxation (9 atoms, 275 k-points, 5 steps): 24 s on 4 vCPUs (AMD EPYC).", "Our DFT code, r²SCAN single point with band energies (9 atoms, 432 k-points, bands at 140 k-points): 11 s on 16 vCPUs (AMD EPYC).", "Our DFT code, r²SCAN single point with density of states (9 atoms, 144 k-points, 1,152-point k-mesh for the density of states): 21 s on 4 vCPUs (AMD EPYC).", "Our DFT code, r²SCAN+SOC single point with density of states (9 atoms, 144 k-points, 1,152-point k-mesh for the density of states): 20 s on 16 vCPUs (AMD EPYC).", "Together these used 18 vCPU-minutes."]}}